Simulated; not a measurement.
{"formula": "Mg3ZnO4", "space_group": "Pmmm", "property": "point defect", "of": {"defect": "O vacancy", "site": ["O", "2s", 0.5, 0, 0.2447]}, "method": {"name": "DD-RSH-CAM supercell at one k-point, with the atoms held where r²SCAN left them after a search in PBEsol, and corrected for its size", "program": "VASP 6.6.1, with our DFT code for the band gap and the permittivities, and pydefect 0.10.1 for the correction", "known_error": "Seven anion vacancies' levels were 0.2 eV from measured ones on average."}, "notes": ["In our tests on nine oxides of Zn, Cd or main-group metals, DD-RSH-CAM's gap was always wider than the measured one, by 0.7 eV on average. So this gap may be too wide, and levels may lie nearer one edge or both than is given.", "The remaining notes are on the crystal's structure and ground state.", "The gap in r²SCAN is typically 20 to 30% too narrow, by our tests."], "caution": "Some of these results are doubtful; see the notes after them.", "structure": {"cell": {"a": 2.988, "b": 4.219, "c": 5.968}, "sites": [["Mg", "1a", 0, 0, 0], ["Mg", "2t", 0.5, 0.5, 0.2501], ["Zn", "1c", 0, 0, 0.5], ["O", "1e", 0, 0.5, 0], ["O", "1g", 0, 0.5, 0.5], ["O", "2s", 0.5, 0, 0.2447]], "relaxed_in": "r²SCAN", "starting_structure": "a calculated one from the Alexandria database"}, "values": {"host_band_gap_eV": 6.8, "stable_charges": [2, 1, 0], "further_charges_may_be_stable": true, "transition_levels": [{"charges": "+2/+1", "above_valence_band_eV": 3.57, "below_conduction_band_eV": 3.23}, {"charges": "+1/0", "above_valence_band_eV": 4.18, "below_conduction_band_eV": 2.62}]}, "ground_state": {"method": "r²SCAN", "program": "our DFT code", "energy_above_hull_meV_per_atom": 23, "magnetic_order": "none"}, "notes_on_the_results": {"notes": ["Charges from +2 to 0 were calculated, in a supercell of 96 atoms whose images lie 10.3 Å apart. There, at one mean-value k-point, away from Γ, VASP relaxed eight defect structures with PBEsol, and then, with r²SCAN, the best at each charge that the defect held. A relaxation stops, often at its first step in the second functional, once it is predicted to gain under 4 meV more in the first or 8 meV in the second, and that gain is counted. One that runs out of steps may have up to 50 meV left. The size correction (after Kumagai and Oba) uses a static permittivity of 11.9 to 13.0 by axis. Of three sites it is on the one that is lowest at a charge of +2, by 0.20 and 0.73 eV in PBEsol. Its other charges were started only there, and on another site its levels may differ.", "VASP then ran DD-RSH-CAM on three of the defect's structures and on the perfect cell, with the atoms held. Those are the states that were stable in r²SCAN or might become so, and the hybrid hasn't tested any other charge. The valence-band top is the perfect cell's highest level, moved by r²SCAN's step from its k-point to the true top, and the gap of 6.8 eV is DD-RSH-CAM's by our DFT code. DD-RSH-CAM's share of exact exchange falls from 100% at short range to 30% at long range, which is the inverse of the crystal's electronic permittivity, and is half way between at 0.3 Å.", "As the Fermi level rises through the gap, the defect's charge goes from +2 to +1, then 0. (+2/+1) lies 3.57 eV above the valence-band top and 3.23 eV below the conduction-band bottom. (+1/0) lies 4.18 eV above the valence-band top and 2.62 eV below the conduction-band bottom. No negative state was found to be stable in the gap.", "Counting from the valence-band top, the study from r²SCAN's energies, in HSE06's gap of 4.9 eV, has (+2/+1) at 2.35 eV; (+1/0) at 2.80 eV. That puts (+2/+1) 2.53 eV and (+1/0) 2.08 eV below HSE06's conduction-band bottom.", "At a charge of +2, its 4 nearest Mg (at first 2.10 Å away) move about 0.2 Å outwards, and its 2 nearest Zn (at first 2.13 Å away) move about 0.15 Å outwards. At a charge of +1, with one unpaired electron, its 4 nearest Mg (at first 2.10 Å away) move about 0.1 Å outwards, and its 2 nearest Zn (at first 2.13 Å away) move by under 0.05 Å on average. At a charge of 0, its 4 nearest Mg (at first 2.10 Å away) move about 0.1 Å outwards, and its 2 nearest Zn (at first 2.13 Å away) move about 0.25 Å inwards.", "No run was made at a negative charge, since the search stops where PBEsol shows no level of the defect's own for more electrons, so such a state isn't ruled out.", "Another form of this crystal is 1 meV per atom lower, so this one may be unstable to a distortion that this supercell can't hold."]}, "run_times": {"this_property": ["Our DFT code, r²SCAN DFPT permittivity and Born charges with their ground state (8 atoms, 120 k-points, further k-points of its own for the field's response): 16 s on 4 vCPUs (AMD EPYC).", "Our DFT code, RPA@r²SCAN dielectric matrix at one q-point with its ground state (8 atoms, 8 k-points, 675 empty bands, 150 eV screening cutoff): 6 s on 4 vCPUs (AMD EPYC).", "Our DFT code, DD-RSH-CAM single point (8 atoms, 108 k-points): 16 s on 16 vCPUs (AMD EPYC).", "Our DFT code, DD-RSH-CAM's screened stand-in single point with band energies (8 atoms, 108 k-points, bands at 4 k-points): 33 s on 16 vCPUs (AMD EPYC).", "Our DFT code, r²SCAN single point (8 atoms, 120 k-points): 6 s on 4 vCPUs (AMD EPYC).", "Our DFT code, HSE06 single point with band energies (8 atoms, 108 k-points, bands at 4 k-points): 30 s on 16 vCPUs (AMD EPYC).", "Our DFT code, r²SCAN single point with band energies (8 atoms, 256 k-points, bands at 4 k-points): 6 s on 4 vCPUs (AMD EPYC).", "Our DFT code, r²SCAN DFPT Γ-point phonons, permittivity and Born charges with their ground state (8 atoms, 120 k-points, further k-points of its own for the field's response): 13 s on 16 vCPUs (AMD EPYC).", "pydefect, finite-size charge corrections, 10 runs: 2 to 3 s each on 4 vCPUs, summing to 26 s.", "Its runs, timed or not, include those on the perfect crystal, and the semilocal search for the defect's structures."]}}